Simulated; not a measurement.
{"material": "amorphous Si₅₆Al₂₉B₁₅ oxynitride with 50% N", "family": "silicate glasses and oxynitrides", "design": {"base": "Si", "second": "B", "second_percent": 15, "third": "Al", "third_percent": 29, "fourth": null, "fourth_percent": 0, "nitrogen": 50}, "nominal_atomic_percent": {"Al": 11.96, "B": 6.19, "N": 29.37, "O": 29.37, "Si": 23.1}, "method": "One cell of this glass, which learned potentials quenched from the melt and DFT then relaxed. One cell's values scatter about the glass's. Springs kept the hot anions from pairing. So fast a quench leaves more disorder than a real glass has, and the composition may really crystallise or unmix. VASP then calculated the cells in r²SCAN+rVV10 at one k-point, without spin. A cell counts as relaxed if no force is over 0.15 eV/Å. A learned potential proposes how the ions follow a strain or a field, and directions in which it slides are pinned. That can leave one cell's modulus a fifth too high. The moduli are Voigt's averages, an upper bound. Neighbours are counted within 1.32 times the cation's usual distance to its three nearest anions, and their means are over the cations. The mean bond length averages each kind of bond's median. The formation energy is from the elements' crystals and molecules, whose runs had their own cutoff and k-meshes, with no correction. The electrons' responses are plain r²SCAN's. The spectrum is of independent electrons on a finer mesh, with the empty bands raised by HSE06's shift. Tauc's line is fitted where α is 30,000 to 200,000 per cm, and no gap is given where it ends well below the cells' lowest transitions. The index is at 633 nm, from ε∞ in a finite field, with that spectrum's dispersion.", "check_against_measurements": {"summary": "Against measurements on dense films and bulk glasses of oxides and oxynitrides, this method's mean error, and its root-mean-square error in a change, were: density 1% low and 5% (45 cases); Young's modulus 18% low and 21% (29 cases); index 1% high and 3% (34 cases); dielectric constant κ 3% low and 37% (76 cases); Tauc gap 13% low and 23% (31 cases, and 1 with no value). Over amorphous materials of all sorts, they were 1% high and 2% for 50 bond lengths, and 1% high and 13% for 53 coordination numbers. No formation energy or thermal conductivity was compared.", "properties": {"density": {"bar": "met", "least_change_taken_as_resolved": "12%"}, "Young's modulus": {"bar": "missed, with an error in a change of 21% (23% among films), against a bar of 11% and 64% for predicting no change", "least_change_taken_as_resolved": "26%"}, "refractive index": {"bar": "missed, with an error in a change of 4.1% among films, against a bar of 3.5% and 19% for predicting no change", "least_change_taken_as_resolved": "7%"}, "dielectric constant κ": {"bar": "missed, with an error in a change of 37% (45% among films), against a bar of 15% and 90% for predicting no change", "least_change_taken_as_resolved": "45%"}, "Tauc gap": {"bar": "missed, with an error in a change of 23%, against a bar of 9% and 39% for predicting no change", "least_change_taken_as_resolved": "26%"}, "mean bond length": {"bar": "missed, with an error in a change of 2.7% among films, against a bar of 2% and 22% for predicting no change", "least_change_taken_as_resolved": "4%"}, "mean coordination number": {"bar": "missed, with an error in a change of 13% (15% among films), against a bar of 10% and 69% for predicting no change", "least_change_taken_as_resolved": "17%"}}}, "atoms_in_the_cell": {"Al": 12, "B": 6, "N": 30, "O": 30, "Si": 24}, "density_g_per_cm3": 2.767, "youngs_modulus_gpa": 157.182, "mean_coordination": 3.905, "mean_bond_length_angstrom": 1.715, "formation_energy_ev_per_atom": -1.961, "bulk_modulus_gpa": 105.79, "shear_modulus_gpa": 62.754, "failures": [], "structure_from_the_learned_potential": {"cubic_cell_side_angstrom": 10.581, "positions_angstrom": {"Al": [[3.652, 6.377, 8.019], [0.703, 10.526, 5.819], [3.742, 3.248, 9.26], [0.893, 7.527, 7.331], [7.819, 6.387, 4.379], [9.642, 10.126, 10.284], [4.11, 8.12, 0.538], [2.305, 7.378, 5.108], [8.759, 5.824, 7.146], [7.157, 5.262, 9.719], [0.14, 5.773, 3.344], [9.896, 8.5, 5.12]], "B": [[4.42, 9.068, 4.411], [0.519, 9.835, 2.803], [2.52, 8.37, 9.538], [8.462, 0.845, 2.442], [6.309, 3.126, 3.36], [6.204, 6.016, 6.765]], "N": [[1.134, 2.964, 1.101], [5.41, 9.233, 5.514], [8.036, 7.931, 1.339], [3.777, 7.835, 4.11], [3.85, 3.678, 0.474], [9.648, 7.425, 6.886], [0.698, 0.366, 10.306], [9.388, 2.382, 6.036], [6.021, 5.702, 0.577], [7.214, 8.915, 7.784], [3.467, 4.568, 8.058], [2.956, 2.409, 3.064], [7.576, 10.492, 2.486], [4.137, 4.987, 2.905], [0.302, 2.558, 8.825], [7.656, 1.056, 8.019], [1.723, 10.452, 2.443], [5.231, 2.85, 4.37], [1.741, 6.342, 3.733], [2.802, 9.24, 0.017], [2.914, 1.583, 8.755], [4.239, 10.51, 4.003], [9.481, 3.897, 0.669], [9.256, 10.012, 6.228], [9.423, 7.242, 3.814], [2.256, 6.417, 6.719], [10.144, 4.011, 3.488], [5.702, 8.508, 1.235], [7.708, 10.253, 10.379], [7.461, 3.396, 4.204]], "O": [[5.797, 5.131, 5.79], [9.465, 4.463, 7.867], [9.451, 1.687, 2.374], [1.038, 3.853, 6.568], [8.663, 6.156, 9.904], [10.236, 6.403, 1.568], [3.323, 6.933, 1.47], [3.645, 7.468, 9.38], [7.072, 5.723, 7.86], [1.448, 8.213, 8.771], [0.901, 0.334, 7.48], [7.104, 7.106, 5.873], [1.114, 8.621, 5.82], [3.14, 4.18, 5.301], [1.88, 0.855, 4.976], [10.535, 9.827, 4.04], [3.161, 1.147, 0.789], [9.627, 9.135, 8.915], [5.187, 7.005, 7.188], [6.976, 0.846, 5.378], [5.279, 10.337, 8.852], [6.784, 3.171, 6.901], [6.71, 6.423, 3.09], [8.729, 5.149, 5.435], [0.61, 5.132, 9.936], [4.59, 0.989, 6.598], [7.287, 3.554, 9.507], [6.107, 3.389, 2.057], [10.33, 9.135, 1.786], [5.27, 2.28, 8.773]], "Si": [[3.758, 3.643, 3.928], [4.369, 0.969, 8.201], [6.569, 7.025, 1.58], [9.824, 5.513, 0.196], [0.324, 3.508, 10.24], [8.927, 8.865, 7.532], [8.307, 0.94, 6.362], [9.043, 3.603, 4.747], [1.265, 1.106, 8.821], [5.008, 4.52, 1.43], [9.441, 7.785, 2.16], [6.861, 2.551, 8.378], [2.451, 4.642, 6.679], [3.283, 6.525, 3.001], [5.375, 0.373, 5.298], [10.339, 3.237, 7.339], [10.23, 3.139, 2.016], [2.047, 10.54, 0.719], [7.138, 9.453, 1.21], [6.273, 3.612, 5.472], [6.165, 8.285, 6.61], [2.814, 2.626, 1.369], [6.944, 10.265, 8.859], [2.734, 0.759, 3.622]]}}, "structure_relaxed_by_dft": {"cubic_cell_side_angstrom": 10.561, "positions_angstrom": {"Al": [[3.646, 6.37, 8.014], [0.694, 10.506, 5.804], [3.74, 3.238, 9.243], [0.892, 7.516, 7.315], [7.808, 6.376, 4.368], [9.623, 10.085, 10.3], [4.102, 8.095, 0.535], [2.31, 7.369, 5.093], [8.733, 5.809, 7.131], [7.134, 5.263, 9.695], [0.143, 5.764, 3.34], [9.878, 8.486, 5.118]], "B": [[4.422, 9.056, 4.398], [0.507, 9.836, 2.804], [2.523, 8.368, 9.526], [8.417, 0.859, 2.442], [6.305, 3.095, 3.346], [6.183, 5.996, 6.741]], "N": [[1.128, 2.958, 1.091], [5.406, 9.228, 5.51], [8.017, 7.933, 1.351], [3.777, 7.823, 4.096], [3.841, 3.675, 0.469], [9.633, 7.406, 6.866], [0.692, 0.359, 10.292], [9.378, 2.369, 6.027], [6.008, 5.692, 0.57], [7.201, 8.889, 7.789], [3.468, 4.558, 8.042], [2.945, 2.414, 3.058], [7.519, 10.496, 2.512], [4.143, 4.97, 2.904], [0.304, 2.55, 8.805], [7.641, 1.051, 8.011], [1.716, 10.439, 2.442], [5.227, 2.821, 4.362], [1.743, 6.327, 3.725], [2.802, 9.227, 0.027], [2.906, 1.576, 8.74], [4.237, 10.499, 3.987], [9.456, 3.903, 0.661], [9.235, 9.986, 6.229], [9.416, 7.23, 3.803], [2.253, 6.405, 6.704], [10.14, 4.003, 3.474], [5.68, 8.496, 1.251], [7.693, 10.24, 10.38], [7.464, 3.369, 4.185]], "O": [[5.798, 5.115, 5.754], [9.433, 4.449, 7.854], [9.424, 1.684, 2.369], [1.028, 3.864, 6.548], [8.637, 6.167, 9.877], [10.221, 6.397, 1.559], [3.316, 6.899, 1.456], [3.664, 7.466, 9.368], [7.047, 5.709, 7.842], [1.468, 8.212, 8.738], [0.892, 0.316, 7.467], [7.103, 7.098, 5.859], [1.117, 8.605, 5.803], [3.149, 4.163, 5.301], [1.872, 0.855, 4.968], [10.492, 9.831, 4.039], [3.167, 1.144, 0.795], [9.608, 9.095, 8.924], [5.165, 6.993, 7.157], [6.97, 0.849, 5.365], [5.264, 10.309, 8.837], [6.782, 3.164, 6.888], [6.703, 6.39, 3.078], [8.714, 5.135, 5.416], [0.605, 5.138, 9.901], [4.585, 0.997, 6.583], [7.272, 3.557, 9.496], [6.095, 3.362, 2.043], [10.3, 9.139, 1.774], [5.264, 2.276, 8.757]], "Si": [[3.76, 3.634, 3.924], [4.36, 0.964, 8.186], [6.552, 7.015, 1.575], [9.798, 5.514, 0.183], [0.322, 3.507, 10.212], [8.916, 8.839, 7.535], [8.293, 0.933, 6.357], [9.042, 3.587, 4.732], [1.258, 1.092, 8.807], [5.005, 4.506, 1.424], [9.425, 7.777, 2.154], [6.859, 2.545, 8.368], [2.451, 4.636, 6.667], [3.284, 6.507, 2.995], [5.365, 0.388, 5.275], [10.318, 3.23, 7.324], [10.203, 3.134, 2.003], [2.043, 10.527, 0.72], [7.109, 9.45, 1.229], [6.277, 3.589, 5.453], [6.16, 8.274, 6.603], [2.807, 2.627, 1.364], [6.931, 10.243, 8.861], [2.733, 0.765, 3.614]]}}, "run_times": ["melt and quench on the learned potential PET-MAD-S 1.6 (with VASP's single points, to correct its pressure), 6 runs (97 to 102 atoms): 5,002 to 5,766 s each on 4 vCPUs (AMD EPYC).", "r²SCAN+rVV10 relaxation in VASP, 6 runs (97 to 102 atoms): 168 to 263 s each on 16 vCPUs (AMD EPYC, Intel Xeon).", "r²SCAN response to a field in VASP, 4 runs (99 to 102 atoms): 869 to 1,236 s each on 16 vCPUs (AMD EPYC).", "r²SCAN+rVV10 force constants in VASP, 4 runs (99 to 102 atoms): 405 to 731 s each on 16 vCPUs (AMD EPYC).", "r²SCAN+rVV10 elastic constants in VASP, 6 runs (97 to 102 atoms): 493 to 958 s each on 16 vCPUs (AMD EPYC).", "HSE06 levels in VASP, 4 runs (99 to 102 atoms): 78 to 123 s each on 16 vCPUs (AMD EPYC).", "r²SCAN optical spectrum in VASP, 4 runs (99 to 102 atoms): 383 to 590 s each on 16 vCPUs (AMD EPYC)."]}